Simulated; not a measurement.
{"material": "amorphous Al₄₁Si₄₁Ta₁₈ oxynitride with 38% N", "family": "silicate, aluminate and oxynitride glasses", "design": {"Al": 41, "Mg": 0, "Sr": 0, "La": 0, "Y": 0, "Sc": 0, "Ta": 18, "Ti": 0, "nitrogen": 38}, "nominal_atomic_percent": {"Al": 15.87, "Si": 15.87, "Ta": 6.97, "O": 38.01, "N": 23.29}, "method": "A learned potential (a NEP fitted to r²SCAN) cooled 16 melts of about 402 atoms from 3706 K at 7 K/ps in LAMMPS. Anions were kept from pairing in the melts, and any percentage of N in the name is of the anions. The densities and neighbours are the potential's, at 300 K, over the 16 that stayed amorphous. The mean coordination counts the anions around a cation, which lie within 2.4 Å of Al, 2.1 Å of Si and 2.6 Å of Ta, or 0.1 Å more for nitrogen. The neighbours are counted in the same way. The rest are means over small cells, which the potential quenched faster. r²SCAN in the DFT code relaxed the atoms without spin, in a cell whose volume the potential had set, and HSE06 was run on the result. A gap lies between a cell's highest filled and lowest empty levels at Γ, so tail and defect states count. The formation energy is from the elements' crystals and O₂ and N₂ molecules, with no correction. The quench is many orders of magnitude faster than any real melt's, and the glass has no hydrogen or pores, so a deposited film may be denser or lighter. This composition may crystallise, unmix or lose nitrogen when it is really melted.", "check_against_measurements": {"summary": "This method's density was compared with 56 measurements on bulk silicate, aluminate and oxynitride glasses, of which 23 were new after the potential's last refit. It was 4% low on average and 11% low at worst, in the only glass with Ta, and a change between two glasses was off by 3.7% (root mean square). Only one glass had Ti, and every one with nitrogen also had Mg, Sr, Sc, Y or La. The number density is the same quantity over the known mean mass, so it has the same errors. No deposited film was compared, and nor was any gap, formation energy or coordination number.", "properties": {"density": {"bar": "met", "least_change_taken_as_resolved": "8%"}, "number density": {"bar": "met", "least_change_taken_as_resolved": "8%"}}}, "density_g_per_cm3": {"mean": 4.063, "standard_error": 0.015}, "atoms_per_nm3": {"mean": 79.73, "standard_error": 0.296}, "mean_coordination": {"mean": 4.345, "standard_error": 0.009}, "formation_energy_ev_per_atom": {"mean": -2.212, "standard_error": 0.011}, "r2scan_gap_ev": {"mean": 2.904, "standard_error": 0.084}, "hse06_gap_ev": {"mean": 3.823, "standard_error": 0.086}, "each_glass_density_g_per_cm3": [4.171, 4.17, 4.016, 4.066, 4.008, 4.12, 4.039, 3.986, 4.143, 3.993, 4.084, 4.013, 4.053, 4.029, 4.081, 4.037], "neighbours": {"Al": {"O": {"number": 2.816, "distance_angstrom": 1.827}, "N": {"number": 1.472, "distance_angstrom": 1.904}}, "Si": {"O": {"number": 2.013, "distance_angstrom": 1.65}, "N": {"number": 1.997, "distance_angstrom": 1.729}}, "Ta": {"O": {"number": 2.558, "distance_angstrom": 2.026}, "N": {"number": 2.681, "distance_angstrom": 2.037}}}, "small_cells": {"asked": 6, "relaxed": 6, "with_hse06": 6, "whose_relaxation_ended_early": 0, "with_crystalline_order": 0}, "run_times": ["a learned potential's quench at 7 K/ps in LAMMPS, 4 melts to a run, 4 runs (398 to 403 atoms): 4,607 to 5,940 s each on 4 vCPUs (AMD EPYC).", "a learned potential's quench of 6 small cells in LAMMPS (83 atoms): 206 s on 4 vCPUs (AMD EPYC).", "r²SCAN relaxation, 6 runs (80 to 83 atoms): 42 to 89 s each on 16 vCPUs (Intel Xeon).", "r²SCAN single point, 6 runs (80 to 83 atoms): 9 to 13 s each on 16 vCPUs (Intel Xeon).", "HSE06 single point, 6 runs (80 to 83 atoms): 20 to 29 s each on 16 vCPUs (Intel Xeon)."]}